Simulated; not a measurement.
{"formula": "Mn2NiAuN", "space_group": "P4/mmm", "property": "magnetic moments under pressure", "method": {"name": "r²SCAN, from cells of slightly less and more volume with the shape and atoms relaxed, at 0 K", "program": "dft", "known_error": "In our tests of r²SCAN on three strongly magnetic metals, the net moment's fall with pressure was within 12% of the measured one in two of them, but three times too small in YFe₂, and in 29 crystals whose d ln m/d ln V was 1 or more, another meta-GGA found no magnetic order in half, and typically differed by a factor of two in the rest."}, "notes": ["r²SCAN can give V, Cr or Mn moments that are too large, or that the real metal lacks, and may then make it far too soft. In one test, on ten metals in which a third or more of the atoms were of those elements and had at least 1 μB, three bulk moduli were 24 to 43% below the measured ones, and the rest within 18%.", "The values leave out spin–orbit coupling.", "The remaining notes are on the crystal's structure and ground state.", "r²SCAN can give a metal moments that are too large, or that the real one lacks, and can choose the wrong order.", "r²SCAN's large moments on Mn made several metals' volumes over 5% too large in our tests."], "values": {"log_moment_slope_with_log_volume": 0.63, "hydrostatic_bulk_modulus_GPa": 155}, "structure": {"cell": {"a": 4.02, "c": 3.826}, "sites": [["Mn", "2e", 0, 0.5, 0.5], ["Ni", "1a", 0, 0, 0], ["Au", "1c", 0.5, 0.5, 0], ["N", "1b", 0, 0, 0.5]], "relaxed_in": "r²SCAN", "starting_structure": "a calculated one from the Open Quantum Materials Database"}, "ground_state": {"method": "r²SCAN", "program": "dft", "energy_above_hull_meV_per_atom": 0, "magnetic_order": "antiferromagnetic"}, "notes_on_the_results": {"notes": ["With 2% less and more volume (steps of 0.02 in ln V), and the shape and atoms relaxed, in the same magnetic order, the pressure changes by +3.27 and −2.94 GPa, which is a bulk modulus of 155 GPa. Each 1% of volume changes a by 0.40% and c by 0.21%.", "The integral of the spin density's size, which is 1.62 μB per atom, changes by −1.28% when squeezed and by +1.25% when stretched, so d ln m/d ln V is 0.63."]}, "run_times": {"this_property": ["r²SCAN relaxation in a fixed cell, 5 runs (10 atoms, 720 k-points, spin-polarised, 1 step): 15 to 19 s each on 16 vCPUs (AMD EPYC), summing to 87 s."]}}